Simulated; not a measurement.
{"material": "amorphous SiO₂/largely crystalline HfO₂ with an oxide layer of 50% In and 50% La, at 10.9×10¹⁴ cations/cm²", "family": "thinner and thicker dipole layers between amorphous silica and largely crystalline hafnia", "design": {"dopant": "In", "codopant": "La", "share": 50, "cations": 12}, "added_cations_1e14_per_cm2": {"In": 5.44, "La": 5.44}, "method": "Learned potentials made this structure. NEP89 quenched the two films, and PET-MAD relaxed them, and then, with every mass set to 25 u, melted the middle of the stack at 5000 K, held it at 3200 K for 4.5 ps, cooled it to 1400 K in 9 ps and then to 100 K, and relaxed it. r²SCAN at 500 eV (PAW, Γ point, dipole correction) then relaxed it for up to 12 steps, towards 0.12 eV/Å. Atoms tagged 0 stayed where the potentials put them, and those tagged 2 moved as one body. The undoped stacks' and crystalline oxides' values were calculated beforehand in the DFT code, with the same PAW files. A threshold shift is the vacuum step of a blank, which is the same stack with a layer of HfO₂, less this stack's. The blank's layer has as many cations as this one. What HSE06 adds to the blank is taken from a blank with eight. No cell was tested for whether bonds still join the silica to the hafnia.", "check_against_measurements": "At this dose the method failed its check. With La, Al and Y, mean shifts from the blank were 0.37 V off, where predicting no shift gives 0.29, though the three came out in the measured order. From the stack with no layer, which wasn't the check's zero, they were 0.20 V off. The measured values were interpolated or scaled from other doses, and the other elements and quantities are unchecked at this one. No measured shift was compared for In. Measured with La alone, in other stacks: −55 mV for each 10¹⁴/cm² (Suarez-Segovia et al., IEEE Electron Device Letters), and −0.35 V from a cap of unknown dose (Sato et al., VLSI Symposium 2008).", "limits": "There is no silicon channel, gate metal or fixed charge, and the layer was put at the interface by hand. The potentials have no explicit long-range electrostatics. PET-MAD's energies favour large dipoles more than r²SCAN's do, so it probably exaggerates differences between layers. The slab's free faces can set its gap. The melt's height is fixed by an assumed volume for each oxide, which the added thickness mostly repeats.", "note": "This is one small glass. Its step scatters from glass to glass by 0.6 to 1.2 V, depending on the layer, so only the mean of many is a prediction. A state's shares are as the DFT code divides it among the atoms, and another division would give other shares.", "zero_of_the_shifts": "The blank only adds HfO₂ to HfO₂, which should shift nothing, yet its vacuum step lies 0.41 ± 0.05 V from that of the stack with no layer, for an unknown cause. So the zero of these shifts is unsure by about that much, and those from the blank were mostly more negative than the measured ones.", "threshold_shift_of_all_cells_V": {"mean": -0.712, "standard_error": 0.066, "cells": 126, "mean_from_the_stack_with_no_layer": -0.309}, "r2SCAN": {"vacuum_step_hafnia_less_silica_eV": -0.029, "slab_gap_eV": 3.28, "highest_filled_state_shares": {"O": 0.95, "Si": 0.0, "Hf": 0.05, "La": 0.0, "In": 0.0}, "lowest_empty_state_shares": {"O": 0.6, "Si": 0.03, "Hf": 0.01, "La": 0.08, "In": 0.28}, "threshold_shift_V": -1.019, "largest_force_left_eV_per_angstrom": 0.083, "dopants": {"In": {"effective_coordination_number": 5.08, "oxygen_bond_angstrom": 2.149, "share_of_its_oxygens_on_Si": 0.2, "share_of_its_oxygens_on_Hf": 0.4}, "La": {"effective_coordination_number": 5.29, "oxygen_bond_angstrom": 2.426, "share_of_its_oxygens_on_Si": 0.38, "share_of_its_oxygens_on_Hf": 0.42}}, "Si_O_Si_bridges": 43, "oxygens_on_one_Si": 10, "O_O_bonds": 0}, "structure_from_the_learned_potentials": {"cell_angstrom": [10.5, 10.5, 31.0], "elements": "O O Si O O Si O O O O Si Si O Si O O Si Si Si O Si O O O Si Si O O O O Si Si O O O O Si O O O O O Si O Si Si O Si O O O O Si O O O O O O O O Si O Si Si Si O O Si O O O O O Hf O O O O O O Hf Hf Hf Hf O Hf Hf O O O O O O O Hf O Hf O O O O O O Hf O Hf Hf O O Hf O Hf O O O O O Hf Hf Hf O O Hf O O O Hf O O O Hf Hf O O Hf O O O O Hf Hf O O O O La La In In O O O O La In In La In O La In O O O La O O O O O O O O", "tags": "100111001101111001110010100101000110100000010100001100010110011111110101211221212111122111112222212112211222112221221111111122221112212212112222111111111111111111111111111111", "positions_angstrom": [[10.222, 5.394, 11.528], [4.109, 6.675, 7.57], [1.584, 4.051, 8.093], [5.434, 8.766, 13.059], [7.578, 5.476, 10.933], [1.197, 5.688, 10.816], [2.352, 7.379, 5.817], [8.678, 5.124, 7.71], [4.149, 1.69, 10.452], [8.735, 3.28, 9.754], [1.629, 8.667, 6.537], [8.695, 4.969, 12.009], [3.204, 8.037, 11.978], [1.351, 8.772, 9.697], [7.399, 3.176, 16.741], [1.655, 8.47, 8.164], [7.398, 9.168, 8.626], [3.746, 6.5, 12.171], [5.07, 7.819, 14.381], [3.146, 0.439, 16.901], [3.836, 0.393, 6.395], [2.869, 3.189, 7.625], [5.192, 2.171, 13.025], [0.127, 3.354, 7.929], [4.716, 0.648, 17.258], [7.943, 5.652, 6.346], [7.91, 9.407, 5.526], [10.438, 9.387, 10.117], [6.96, 10.434, 7.706], [1.292, 7.244, 10.333], [5.672, 6.67, 7.99], [6.789, 10.482, 6.085], [5.194, 10.15, 5.845], [2.399, 10.031, 9.95], [4.978, 6.348, 11.159], [5.534, 3.272, 6.751], [9.196, 9.894, 11.015], [0.074, 8.82, 6.049], [6.182, 8.06, 8.686], [6.534, 6.389, 6.659], [7.602, 4.289, 5.474], [2.514, 9.981, 6.143], [3.943, 3.288, 6.396], [4.781, 9.776, 10.584], [9.007, 8.393, 6.252], [4.245, 9.343, 12.077], [3.984, 0.674, 8.001], [2.973, 6.073, 6.564], [8.116, 2.613, 7.377], [3.692, 1.853, 5.641], [4.846, 6.579, 18.002], [1.561, 4.565, 9.692], [9.042, 3.619, 8.225], [3.614, 4.779, 5.742], [7.008, 1.477, 5.441], [5.412, 3.879, 11.064], [8.846, 6.849, 5.699], [2.396, 5.596, 11.977], [4.287, 6.472, 13.707], [8.65, 8.45, 7.85], [5.913, 5.393, 8.958], [3.828, 0.294, 9.645], [3.913, 8.518, 15.281], [8.339, 2.281, 10.956], [5.335, 2.304, 11.42], [6.016, 5.262, 10.553], [9.248, 9.312, 12.511], [6.817, 1.743, 10.957], [7.038, 2.917, 6.211], [7.864, 9.541, 10.127], [1.665, 5.462, 7.315], [3.315, 10.374, 12.872], [0.495, 6.025, 25.553], [1.152, 4.23, 19.909], [2.611, 4.25, 21.415], [8.135, 7.766, 23.544], [5.414, 0.771, 23.739], [1.199, 0.883, 19.728], [8.179, 2.514, 25.498], [4.028, 9.513, 21.94], [0.489, 2.525, 25.558], [5.278, 9.572, 20.285], [2.628, 7.764, 21.462], [0.098, 6.002, 20.184], [5.222, 5.983, 20.014], [0.488, 9.528, 25.559], [6.887, 4.266, 25.126], [7.904, 7.776, 21.366], [9.303, 9.493, 21.839], [1.339, 7.693, 19.804], [6.551, 0.714, 19.879], [6.497, 7.852, 19.751], [8.135, 4.263, 23.54], [8.179, 9.511, 25.504], [5.414, 4.271, 23.736], [1.637, 7.776, 25.13], [0.164, 0.773, 23.742], [2.598, 0.812, 21.436], [2.885, 7.782, 23.543], [4.017, 2.545, 21.856], [9.168, 0.659, 19.862], [8.135, 0.762, 23.546], [5.414, 7.774, 23.738], [9.255, 2.513, 21.821], [5.216, 2.552, 20.099], [0.162, 7.775, 23.743], [4.299, 2.521, 24.025], [6.885, 7.766, 25.128], [6.421, 4.286, 19.756], [6.73, 2.528, 21.566], [1.635, 0.776, 25.133], [8.184, 6.01, 25.499], [9.55, 2.52, 24.027], [3.928, 7.948, 19.936], [5.738, 2.519, 25.553], [2.93, 9.527, 25.503], [1.506, 6.011, 21.686], [1.478, 2.506, 21.674], [7.77, 4.306, 21.397], [0.103, 9.542, 20.092], [10.486, 2.548, 20.169], [8.008, 9.221, 17.28], [5.198, 1.938, 18.106], [7.884, 0.743, 21.452], [2.886, 4.274, 23.54], [2.936, 6.026, 25.494], [2.933, 2.529, 25.501], [9.552, 6.02, 24.027], [6.726, 6.066, 21.531], [0.439, 9.392, 17.991], [4.036, 6.059, 21.79], [9.548, 9.522, 24.03], [6.884, 0.766, 25.13], [6.754, 9.488, 21.711], [5.742, 6.019, 25.55], [4.302, 6.022, 24.021], [9.098, 4.369, 19.862], [0.164, 4.27, 23.742], [9.29, 7.792, 19.811], [1.509, 9.55, 21.556], [1.64, 4.273, 25.128], [4.298, 9.523, 24.028], [5.737, 9.519, 25.556], [2.885, 0.78, 23.546], [8.098, 5.417, 13.417], [9.918, 2.542, 18.11], [0.928, 1.111, 17.035], [2.989, 8.005, 17.728], [8.368, 6.396, 15.141], [8.791, 4.419, 17.7], [9.275, 6.053, 21.84], [1.91, 2.991, 15.872], [1.914, 6.701, 16.004], [1.016, 10.242, 14.912], [1.745, 8.189, 14.278], [1.071, 4.835, 16.293], [9.43, 9.876, 14.495], [7.76, 1.004, 17.778], [6.434, 7.854, 17.483], [9.577, 4.653, 15.661], [7.36, 2.732, 14.651], [9.616, 7.835, 17.532], [8.679, 1.035, 15.347], [9.788, 7.933, 15.222], [8.583, 3.304, 12.223], [3.461, 1.36, 14.546], [6.396, 7.451, 15.22], [3.982, 0.727, 20.024], [7.976, 6.381, 17.228], [5.153, 9.696, 17.982], [3.93, 4.268, 19.88], [0.056, 5.896, 18.023], [9.32, 1.027, 11.079], [5.448, 0.934, 15.797]]}, "structure_after_r2SCAN": {"cell_angstrom": [10.5, 10.5, 31.0], "elements": "O O Si O O Si O O O O Si Si O Si O O Si Si Si O Si O O O Si Si O O O O Si Si O O O O Si O O O O O Si O Si Si O Si O O O O Si O O O O O O O O Si O Si Si Si O O Si O O O O O Hf O O O O O O Hf Hf Hf Hf O Hf Hf O O O O O O O Hf O Hf O O O O O O Hf O Hf Hf O O Hf O Hf O O O O O Hf Hf Hf O O Hf O O O Hf O O O Hf Hf O O Hf O O O O Hf Hf O O O O La La In In O O O O La In In La In O La In O O O La O O O O O O O O", "tags": "100111001101111001110010100101000110100000010100001100010110011111110101211221212111122111112222212112211222112221221111111122221112212212112222111111111111111111111111111111", "positions_angstrom": [[10.328, 5.406, 11.542], [4.109, 6.675, 7.57], [1.584, 4.051, 8.093], [5.576, 8.876, 12.884], [7.697, 5.527, 10.851], [1.3, 5.704, 10.82], [2.352, 7.379, 5.817], [8.678, 5.124, 7.71], [4.155, 1.771, 10.369], [8.752, 3.321, 9.745], [1.629, 8.667, 6.537], [8.778, 4.996, 11.96], [3.315, 8.098, 11.891], [1.373, 8.788, 9.704], [7.646, 3.507, 16.573], [1.655, 8.47, 8.164], [7.398, 9.168, 8.626], [3.872, 6.577, 12.146], [5.252, 7.978, 14.244], [3.4, 0.701, 16.694], [3.836, 0.393, 6.395], [2.869, 3.189, 7.625], [5.205, 2.278, 12.892], [0.127, 3.354, 7.929], [4.97, 1.006, 16.994], [7.943, 5.652, 6.346], [7.91, 9.407, 5.526], [10.463, 9.361, 10.179], [6.96, 10.434, 7.706], [1.368, 7.255, 10.329], [5.672, 6.67, 7.99], [6.789, 10.482, 6.085], [5.194, 10.15, 5.845], [2.401, 10.073, 9.926], [5.116, 6.433, 11.146], [5.534, 3.272, 6.751], [9.2, 9.919, 11.032], [0.074, 8.82, 6.049], [6.182, 8.06, 8.686], [6.534, 6.389, 6.659], [7.602, 4.289, 5.474], [2.514, 9.981, 6.143], [3.943, 3.288, 6.396], [4.831, 9.856, 10.481], [9.007, 8.393, 6.252], [4.337, 9.421, 11.983], [3.984, 0.674, 8.001], [2.973, 6.073, 6.564], [8.116, 2.613, 7.377], [3.692, 1.853, 5.641], [5.16, 6.927, 17.716], [1.606, 4.57, 9.686], [9.042, 3.619, 8.225], [3.614, 4.779, 5.742], [7.008, 1.477, 5.441], [5.505, 3.944, 11.012], [8.846, 6.849, 5.699], [2.546, 5.633, 11.931], [4.464, 6.593, 13.658], [8.65, 8.45, 7.85], [5.913, 5.393, 8.958], [3.823, 0.345, 9.62], [4.155, 8.756, 15.136], [8.363, 2.296, 10.922], [5.37, 2.371, 11.304], [6.121, 5.328, 10.538], [9.212, 9.444, 12.553], [6.839, 1.766, 10.873], [7.038, 2.917, 6.211], [7.887, 9.539, 10.114], [1.665, 5.462, 7.315], [3.379, 10.432, 12.766], [0.795, 6.394, 25.257], [1.471, 4.586, 19.635], [2.924, 4.614, 21.13], [8.435, 8.135, 23.248], [5.715, 1.14, 23.444], [1.488, 1.227, 19.456], [8.48, 2.883, 25.203], [4.333, 9.875, 21.644], [0.79, 2.894, 25.262], [5.585, 9.938, 19.998], [2.948, 8.123, 21.176], [0.412, 6.355, 19.928], [5.53, 6.335, 19.706], [0.788, 9.896, 25.264], [7.187, 4.634, 24.83], [8.207, 8.148, 21.069], [9.607, 9.851, 21.542], [1.642, 8.049, 19.543], [6.838, 1.108, 19.616], [6.836, 8.26, 19.417], [8.435, 4.632, 23.245], [8.48, 9.88, 25.209], [5.714, 4.639, 23.44], [1.937, 8.145, 24.834], [0.465, 1.142, 23.446], [2.901, 1.165, 21.15], [3.185, 8.151, 23.248], [4.315, 2.908, 21.554], [9.455, 1.008, 19.568], [8.435, 1.131, 23.25], [5.714, 8.142, 23.442], [9.553, 2.867, 21.538], [5.517, 2.919, 19.819], [0.463, 8.144, 23.448], [4.599, 2.89, 23.729], [7.186, 8.135, 24.833], [6.74, 4.641, 19.458], [7.027, 2.904, 21.292], [1.935, 1.144, 24.838], [8.484, 6.379, 25.203], [9.85, 2.889, 23.732], [4.252, 8.312, 19.647], [6.038, 2.888, 25.257], [3.231, 9.896, 25.208], [1.815, 6.368, 21.416], [1.782, 2.864, 21.394], [8.064, 4.678, 21.119], [0.403, 9.891, 19.836], [10.796, 2.913, 19.915], [8.379, 9.565, 16.711], [5.446, 2.302, 17.832], [8.182, 1.118, 21.17], [3.186, 4.642, 23.244], [3.236, 6.394, 25.198], [3.233, 2.897, 25.206], [9.852, 6.388, 23.731], [7.025, 6.451, 21.204], [0.698, 9.713, 17.727], [4.345, 6.421, 21.488], [9.848, 9.891, 23.735], [7.184, 1.134, 24.835], [7.058, 9.857, 21.419], [6.042, 6.388, 25.254], [4.603, 6.391, 23.726], [9.414, 4.712, 19.611], [0.464, 4.639, 23.446], [9.588, 8.149, 19.51], [1.816, 9.905, 21.283], [1.94, 4.642, 24.832], [4.598, 9.892, 23.733], [6.037, 9.887, 25.261], [3.186, 1.148, 23.251], [8.122, 5.451, 13.342], [10.211, 2.903, 17.855], [1.165, 1.414, 16.852], [3.278, 8.322, 17.448], [8.603, 6.602, 14.927], [9.066, 4.747, 17.469], [9.568, 6.426, 21.552], [2.169, 3.291, 15.6], [2.148, 7.025, 15.778], [1.068, 10.561, 14.772], [1.841, 8.557, 14.092], [1.358, 5.143, 16.063], [9.388, 10.054, 14.59], [8.028, 1.358, 17.542], [6.752, 8.221, 17.187], [9.885, 4.981, 15.456], [7.313, 2.972, 14.5], [9.947, 8.102, 17.266], [8.765, 1.396, 15.106], [10.061, 8.093, 14.981], [8.618, 3.334, 12.17], [3.487, 1.633, 14.343], [6.634, 7.654, 15.005], [4.277, 1.074, 19.733], [8.265, 6.717, 17.026], [5.554, 10.096, 17.685], [4.242, 4.638, 19.588], [0.377, 6.209, 17.792], [9.35, 1.053, 10.978], [5.608, 1.33, 15.51]]}, "run_times": ["melt and quench of 2 cells with the learned potential PET-MAD, 64 runs (174 atoms): 2,218 to 4,965 s each on 4 vCPUs (AMD EPYC, Intel Xeon).", "r²SCAN relaxation, 128 runs (174 atoms): 149 to 1,180 s each on 16 vCPUs (AMD EPYC, Intel Xeon).", "HSE06 single point, 4 runs (174 atoms): 470 to 795 s each on 16 vCPUs (AMD EPYC, Intel Xeon)."]}